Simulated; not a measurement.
{"material": "amorphous SiO₂/largely crystalline HfO₂ with an oxide layer of 75% V and 25% Ca", "family": "dipole layers between amorphous silica and largely crystalline hafnia", "design": {"dopant": "Ca", "codopant": "V", "share": 75}, "added_cations_1e14_per_cm2": {"Ca": 1.81, "V": 5.44}, "method": "Learned potentials made this structure. NEP89 quenched the two films, and PET-MAD relaxed them, and then, with every mass set to 25 u, melted the middle of the stack at 5000 K, held it at 3200 K for 4.5 ps, cooled it to 1400 K in 9 ps and then to 100 K, and relaxed it. r²SCAN at 500 eV (PAW, Γ point, dipole correction) then relaxed it for up to 12 steps, towards 0.12 eV/Å. Atoms tagged 0 stayed where the potentials put them, and those tagged 2 moved as one body. The undoped stacks' and crystalline oxides' values were calculated beforehand in the DFT code, with the same PAW files. A threshold shift is the vacuum step of a blank, which is the same stack with a layer of HfO₂, less this stack's.", "check_against_measurements": "This method missed its check: for six elements, differences between mean shifts were 0.32 V off, where 0.25 was allowed and predicting no change gives 0.44. That supports a large change's direction, and not its size. The other quantities are unchecked. No measured shift was compared for Ca. No measured shift was compared for V.", "limits": "There is no silicon channel, gate metal or fixed charge, and the layer was put at the interface by hand. The potentials have no explicit long-range electrostatics. PET-MAD's energies favour large dipoles more than r²SCAN's do, so it probably exaggerates differences between layers. The slab's free faces can set its gap. The melt's height is fixed by an assumed volume for each oxide, which the added thickness mostly repeats.", "note": "This is one small glass. Its step scatters from glass to glass by 0.6 to 1.2 V, depending on the layer, so only the mean of many is a prediction. A state's shares are as the DFT code divides it among the atoms, and another division would give other shares.", "zero_of_the_shifts": "The blank only adds HfO₂ to HfO₂, which should shift nothing, yet its vacuum step lies 0.26 ± 0.05 V from that of the stack with no layer, for an unknown cause. So the zero of these shifts is unsure by about that much, and those from the blank were mostly more negative than the measured ones.", "threshold_shift_of_all_cells_V": {"mean": -0.392, "standard_error": 0.072, "cells": 125, "mean_from_the_stack_with_no_layer": -0.116}, "r2SCAN": {"vacuum_step_hafnia_less_silica_eV": -0.862, "slab_gap_eV": 2.502, "highest_filled_state_shares": {"O": 0.95, "Si": 0.0, "Hf": 0.05, "V": 0.0, "Ca": 0.0}, "lowest_empty_state_shares": {"O": 0.22, "Si": 0.0, "Hf": 0.03, "V": 0.74, "Ca": 0.01}, "threshold_shift_V": 0.128, "largest_force_left_eV_per_angstrom": 0.372, "dopants": {"Ca": {"effective_coordination_number": 4.33, "oxygen_bond_angstrom": 2.337, "share_of_its_oxygens_on_Si": 0.56, "share_of_its_oxygens_on_Hf": 0.22}, "V": {"effective_coordination_number": 3.71, "oxygen_bond_angstrom": 1.711, "share_of_its_oxygens_on_Si": 0.14, "share_of_its_oxygens_on_Hf": 0.59}}, "Si_O_Si_bridges": 45, "oxygens_on_one_Si": 6, "O_O_bonds": 0}, "structure_from_the_learned_potentials": {"cell_angstrom": [10.5, 10.5, 30.0], "elements": "O O Si O O O O O O O Si O O O Si Si O O Si Si O O Si Si O O Si O Si Si O Si Si Si Si Si O Si Si O Si O Si O O O O O Si O O O O O O Si O O O O O O O Si O O Si O O O O O O Hf Hf Hf O O O Hf O O O O O Hf O O O Hf Hf Hf O O O Hf O O O O O Hf O O O O O O O Hf O O O O Hf O Hf O O Hf Hf O O O Hf O O O O O Hf O Hf Hf Hf Hf O Hf O O O Hf O Hf O O O V Ca O O O O O V O O V O V O O V O O V O Ca O", "tags": "1010001011010010111101101000001110001111111110101111000010000010000101112211222121112211111212222121121221212212111112122111222222211112111222211111111111111111111111111", "positions_angstrom": [[8.645, 8.623, 10.256], [10.096, 2.97, 6.248], [1.082, 9.7, 11.308], [10.276, 7.886, 8.371], [8.275, 9.634, 7.728], [0.673, 5.413, 7.49], [7.929, 5.071, 10.547], [6.567, 9.819, 5.583], [1.384, 6.412, 9.916], [1.951, 0.461, 11.837], [7.968, 6.648, 6.597], [7.667, 5.345, 14.886], [10.433, 0.871, 7.792], [6.603, 4.826, 8.589], [6.324, 8.606, 13.165], [10.237, 1.318, 6.238], [10.249, 4.109, 13.583], [2.692, 3.86, 16.701], [7.193, 2.86, 12.008], [2.027, 6.76, 11.353], [8.426, 7.992, 5.741], [3.7, 2.396, 11.277], [6.305, 5.427, 13.911], [3.906, 7.888, 8.147], [3.64, 6.689, 11.402], [9.047, 0.356, 5.613], [1.273, 0.52, 8.623], [5.052, 3.951, 6.767], [8.095, 9.594, 6.115], [8.754, 8.41, 8.68], [6.394, 6.991, 13.414], [4.753, 7.742, 10.914], [4.835, 2.947, 10.29], [2.573, 0.771, 6.084], [4.541, 2.48, 7.218], [5.128, 10.182, 6.248], [1.672, 8.286, 11.737], [2.2, 1.893, 11.12], [9.026, 8.608, 11.863], [9.511, 7.296, 12.586], [6.412, 5.389, 10.085], [5.163, 8.808, 12.053], [0.614, 4.359, 12.281], [5.076, 4.536, 10.515], [1.561, 5.673, 12.479], [2.347, 10.496, 7.519], [7.697, 9.209, 12.569], [4.578, 6.407, 7.998], [9.122, 4.007, 10.201], [1.357, 2.904, 12.061], [6.083, 6.912, 10.468], [8.651, 2.81, 11.246], [7.896, 7.128, 8.166], [5.435, 1.147, 6.93], [3.135, 2.264, 6.422], [9.962, 4.317, 7.21], [6.229, 2.333, 10.816], [4.354, 2.448, 8.825], [2.32, 7.533, 7.908], [6.473, 6.124, 6.24], [8.878, 5.3, 6.487], [1.109, 0.936, 5.403], [4.157, 8.515, 9.62], [0.96, 6.769, 8.383], [9.624, 3.639, 8.657], [4.681, 8.892, 7.133], [5.628, 5.337, 7.39], [1.722, 1.792, 9.564], [3.78, 10.468, 5.324], [10.125, 9.863, 12.001], [10.428, 4.616, 10.858], [1.007, 9.839, 9.694], [5.692, 5.616, 22.665], [6.947, 2.114, 24.247], [8.586, 3.983, 19.415], [5.412, 2.062, 20.533], [8.415, 5.618, 22.852], [5.693, 2.115, 22.665], [5.655, 0.366, 24.622], [8.863, 1.747, 16.748], [5.653, 7.371, 24.621], [1.738, 0.564, 20.374], [0.483, 3.106, 18.589], [9.94, 5.531, 19.142], [0.4, 3.867, 24.613], [9.531, 7.367, 23.14], [10.0, 7.717, 17.131], [9.866, 7.294, 21.017], [4.765, 1.541, 18.64], [5.683, 9.253, 20.606], [8.832, 7.223, 19.208], [6.949, 9.113, 24.247], [7.417, 8.67, 19.721], [3.167, 2.118, 22.861], [5.695, 9.112, 22.663], [9.53, 3.867, 23.139], [0.401, 0.366, 24.614], [4.716, 5.788, 18.695], [8.417, 9.116, 22.853], [4.479, 3.828, 21.058], [6.683, 3.536, 19.93], [4.279, 7.37, 23.151], [7.553, 5.828, 20.023], [8.097, 7.365, 24.67], [2.842, 3.867, 24.673], [4.768, 7.361, 20.834], [5.654, 3.869, 24.622], [1.762, 3.938, 20.9], [8.094, 3.867, 24.665], [1.692, 9.116, 24.247], [9.604, 3.569, 21.015], [0.4, 7.367, 24.614], [2.299, 1.087, 14.556], [8.525, 1.958, 18.748], [3.272, 7.364, 18.89], [4.429, 0.311, 21.1], [0.8, 2.318, 20.558], [0.443, 5.611, 22.657], [8.555, 3.868, 17.209], [1.693, 5.614, 24.245], [6.948, 5.617, 24.246], [4.62, 9.229, 18.82], [6.778, 10.492, 17.687], [6.234, 9.669, 14.439], [9.53, 0.368, 23.141], [3.165, 9.119, 22.861], [2.841, 0.367, 24.676], [3.166, 5.618, 22.859], [0.44, 2.115, 22.659], [8.096, 0.365, 24.668], [4.281, 0.368, 23.152], [9.709, 0.399, 20.968], [5.633, 5.396, 20.426], [0.902, 9.297, 20.593], [8.452, 0.028, 19.421], [4.281, 3.869, 23.15], [4.168, 0.002, 16.368], [4.114, 5.302, 16.682], [2.088, 5.829, 18.857], [0.442, 9.112, 22.659], [8.413, 2.116, 22.853], [1.694, 2.116, 24.245], [2.839, 7.367, 24.674], [0.974, 5.757, 20.502], [0.1, 2.456, 16.016], [5.989, 4.407, 16.975], [9.643, 0.062, 17.465], [0.343, 9.116, 17.397], [0.3, 1.708, 13.83], [6.977, 1.727, 15.724], [6.652, 4.217, 12.808], [7.692, 6.48, 17.457], [9.918, 9.032, 19.236], [3.22, 9.153, 14.114], [5.105, 0.104, 17.798], [1.157, 9.51, 15.916], [3.472, 7.099, 16.86], [0.984, 3.713, 16.997], [6.849, 0.554, 20.519], [7.464, 5.066, 16.632], [2.028, 7.597, 20.685], [8.927, 0.479, 14.835], [2.752, 10.155, 15.25], [4.965, 5.262, 14.775], [1.741, 8.894, 18.446], [7.286, 0.641, 14.483], [0.351, 5.098, 16.447], [9.942, 6.173, 14.451], [7.21, 1.635, 13.074]]}, "structure_after_r2SCAN": {"cell_angstrom": [10.5, 10.5, 30.0], "elements": "O O Si O O O O O O O Si O O O Si Si O O Si Si O O Si Si O O Si O Si Si O Si Si Si Si Si O Si Si O Si O Si O O O O O Si O O O O O O Si O O O O O O O Si O O Si O O O O O O Hf Hf Hf O O O Hf O O O O O Hf O O O Hf Hf Hf O O O Hf O O O O O Hf O O O O O O O Hf O O O O Hf O Hf O O Hf Hf O O O Hf O O O O O Hf O Hf Hf Hf Hf O Hf O O O Hf O Hf O O O V Ca O O O O O V O O V O V O O V O O V O Ca O", "tags": "1010001011010010111101101000001110001111111110101111000010000010000101112211222121112211111212222121121221212212111112122111222222211112111222211111111111111111111111111", "positions_angstrom": [[8.624, 8.606, 10.252], [10.096, 2.97, 6.248], [1.099, 9.598, 11.264], [10.276, 7.886, 8.371], [8.275, 9.634, 7.728], [0.673, 5.413, 7.49], [8.013, 4.989, 10.555], [6.567, 9.819, 5.583], [1.29, 6.311, 9.903], [1.995, 0.342, 11.795], [7.968, 6.648, 6.597], [7.575, 4.793, 14.953], [10.433, 0.871, 7.792], [6.603, 4.826, 8.589], [6.369, 8.223, 13.204], [10.237, 1.318, 6.238], [10.212, 3.99, 13.629], [2.494, 3.072, 16.489], [7.215, 2.496, 12.047], [1.987, 6.618, 11.329], [8.426, 7.992, 5.741], [3.677, 2.343, 11.281], [6.306, 5.031, 13.897], [3.906, 7.888, 8.147], [3.596, 6.491, 11.255], [9.047, 0.356, 5.613], [1.273, 0.52, 8.623], [5.052, 3.951, 6.767], [8.095, 9.594, 6.115], [8.754, 8.41, 8.68], [6.52, 6.608, 13.446], [4.738, 7.564, 10.913], [4.88, 2.786, 10.324], [2.573, 0.771, 6.084], [4.541, 2.48, 7.218], [5.128, 10.182, 6.248], [1.708, 8.182, 11.629], [2.19, 1.815, 11.149], [9.052, 8.478, 11.836], [9.576, 7.143, 12.478], [6.487, 5.269, 10.12], [5.139, 8.486, 12.178], [0.619, 4.186, 12.36], [5.227, 4.343, 10.577], [1.559, 5.521, 12.454], [2.347, 10.496, 7.519], [7.693, 8.953, 12.594], [4.578, 6.407, 7.998], [9.14, 3.862, 10.224], [1.385, 2.721, 12.226], [6.1, 6.774, 10.507], [8.594, 2.605, 11.152], [7.896, 7.128, 8.166], [5.435, 1.147, 6.93], [3.135, 2.264, 6.422], [9.962, 4.317, 7.21], [6.162, 1.989, 10.908], [4.354, 2.448, 8.825], [2.32, 7.533, 7.908], [6.473, 6.124, 6.24], [8.878, 5.3, 6.487], [1.109, 0.936, 5.403], [4.211, 8.446, 9.647], [0.96, 6.769, 8.383], [9.624, 3.639, 8.657], [4.681, 8.892, 7.133], [5.628, 5.337, 7.39], [1.693, 1.774, 9.596], [3.78, 10.468, 5.324], [10.147, 9.741, 11.987], [10.495, 4.322, 10.892], [1.0, 9.812, 9.662], [4.996, 4.224, 22.625], [6.251, 0.722, 24.206], [7.869, 2.676, 19.387], [4.72, 0.69, 20.458], [7.719, 4.226, 22.811], [4.997, 0.723, 22.624], [4.959, -1.027, 24.581], [9.155, 0.903, 16.936], [4.957, 5.979, 24.58], [0.974, -0.861, 20.295], [-0.074, 1.751, 18.434], [9.271, 4.256, 19.182], [-0.296, 2.475, 24.572], [8.835, 5.974, 23.099], [9.347, 6.772, 16.566], [9.218, 6.02, 21.039], [4.137, 0.125, 18.554], [4.968, 7.902, 20.581], [8.051, 5.911, 19.407], [6.253, 7.721, 24.206], [6.731, 7.363, 19.846], [2.471, 0.725, 22.82], [4.999, 7.719, 22.622], [8.834, 2.474, 23.098], [-0.295, -1.026, 24.573], [4.181, 4.54, 18.55], [7.721, 7.723, 22.812], [3.789, 2.46, 21.002], [5.939, 2.193, 19.756], [3.583, 5.977, 23.11], [6.848, 4.458, 20.163], [7.4, 5.972, 24.629], [2.146, 2.474, 24.632], [4.032, 5.978, 20.775], [4.958, 2.477, 24.581], [1.056, 2.48, 20.843], [7.398, 2.474, 24.624], [0.996, 7.723, 24.206], [8.906, 2.248, 20.972], [-0.296, 5.974, 24.573], [1.932, -0.257, 14.42], [8.065, 0.706, 18.758], [2.599, 5.977, 18.856], [3.734, -1.043, 21.045], [0.035, 0.903, 20.446], [-0.253, 4.218, 22.616], [8.253, 2.875, 17.242], [0.997, 4.222, 24.205], [6.252, 4.224, 24.206], [3.982, 7.83, 18.756], [6.231, 9.071, 17.699], [6.305, 9.201, 14.528], [8.834, -1.025, 23.1], [2.469, 7.727, 22.82], [2.145, -1.025, 24.635], [2.469, 4.226, 22.819], [-0.256, 0.722, 22.618], [7.4, -1.027, 24.628], [3.585, -1.025, 23.111], [8.99, -1.048, 20.904], [4.918, 4.019, 20.369], [0.116, 7.879, 20.49], [7.766, -1.251, 19.285], [3.585, 2.477, 23.109], [3.795, -1.376, 16.233], [3.926, 4.436, 16.441], [1.456, 4.249, 18.764], [-0.254, 7.72, 22.618], [7.717, 0.724, 22.812], [0.998, 0.724, 24.204], [2.143, 5.974, 24.633], [0.289, 4.308, 20.507], [0.167, 1.815, 16.014], [5.743, 3.354, 16.63], [9.451, -1.026, 17.45], [-0.184, 7.911, 17.236], [0.372, 1.251, 13.854], [7.147, 0.877, 15.932], [6.683, 3.884, 12.768], [7.16, 5.385, 17.581], [9.157, 7.645, 19.019], [2.869, 7.756, 14.021], [4.56, -1.307, 17.744], [0.857, 8.203, 15.869], [2.908, 6.003, 16.854], [0.876, 3.105, 17.188], [6.164, -0.762, 20.42], [7.229, 4.078, 16.556], [1.306, 6.115, 20.581], [9.101, -0.094, 14.805], [2.393, 8.816, 15.111], [4.897, 4.858, 14.646], [1.043, 7.418, 18.434], [7.453, 0.119, 14.501], [0.139, 4.343, 16.539], [9.815, 6.023, 14.428], [7.367, 1.359, 13.206]]}, "run_times": ["melt and quench of 2 cells with the learned potential PET-MAD, 64 runs (169 atoms): 3,159 to 12,857 s each on 4 vCPUs (AMD EPYC, Intel Xeon).", "r²SCAN relaxation, 128 runs (169 atoms): 112 to 1,063 s each on 16 vCPUs (AMD EPYC, Intel Xeon).", "HSE06 single point, 4 runs (169 atoms): 953 to 1,256 s each on 16 vCPUs (AMD EPYC, Intel Xeon)."]}